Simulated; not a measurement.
{"title": "On amorphous HfO₂ with 6.7 F per nm², Si(CH₃)₄ hands one CH₃ to one Hf atom, and leaves with one of the surface's halogen atoms", "sort": "barrier of a ligand exchange", "process": "A model of a step in thermal atomic layer etching. Materials and reagents are varied systematically, so this pair needn't be a known or workable etch.", "equation": "F* + Si(CH₃)₄ → CH₃* + SiF(CH₃)₃", "notation": "A star marks what is bound to the surface. Each gas is the one written molecule, though some would condense or form dimers, as those of Al and Ga do strongly.", "surface": "amorphous HfO₂ with 6.7 F per nm². The reacting atom is one of the top Hf atoms, chosen for its bonds to F. It starts with 5 F and 1 O as neighbours, of which 1 F is terminal. Only paths that hand the ligand to that atom were searched. A deeper search found a form 0.21 eV lower in r²SCAN+rVV10, from which no path was sought.", "series": [{"series": "On fluorides and fluorinated surfaces, Si(CH₃)₄ hands one CH₃ to a metal atom, and leaves with one of the surface's halogen atoms", "what_changes": "the surface", "here": "amorphous HfO₂ with 6.7 F per nm²"}, {"series": "On amorphous HfO₂ with 6.7 F per nm², a reagent hands one CH₃ to one Hf atom, and leaves with one of the surface's halogen atoms", "what_changes": "the reagent", "here": "Si(CH₃)₄"}, {"series": "On amorphous HfO₂ with 6.7 F per nm², Si(CH₃)₃L hands one L to one Hf atom, and leaves with one of the surface's halogen atoms", "what_changes": "the ligand L", "here": "CH₃"}, {"series": "On amorphous HfO₂ with 6.7 F per nm², SiL₄ hands one L to one Hf atom, and leaves with one of the surface's halogen atoms", "what_changes": "the ligand L", "here": "CH₃"}], "method": {"slab": "The slab was cut from a glass that the learned potential PET-MAD-S 1.6 quenched from the melt, and that r²SCAN+rVV10 relaxed to zero stress. Its lower part is held, and carries three split water molecules. That potential placed the water, and annealed the slab, and r²SCAN+rVV10 then chose among several forms. The top's F atoms took the places of the hydroxyls from four split water molecules. For this record DFT relaxed all but the 49 held atoms of the slab's 97 (Hf₂₈H₆O₅₅F₈), in a periodic cell of 11.05 by 10.82 Å at 92° (1.19 nm²) that is 30 Å high.", "dft": "Plane-wave PAW DFT, with a cutoff of 570 eV (around which the plane waves fade out), the Γ point alone, Gaussian smearing of 0.02 eV and a dipole correction. Each gas is one molecule in a box, at the same cutoff. Structures were converged on r²SCAN+rVV10's own forces, to 0.03 eV/Å unless a doubt says otherwise, by our optimiser, in which a learned potential only chooses the next point. Each energy is then a single point with a search for lower electronic states, magnetic ones included. The values in HSE06-D3(BJ), rev-vdW-DF2, RPBE and ωB97M-V are such single points on r²SCAN+rVV10's structures, and not those methods' own minima or saddles. RPBE has no dispersion term, so can put a state that dispersion binds, as it does a large adsorbed molecule, far too high.", "search": "Paths were searched with the potential PET-MAD (PET-MAD-S 1.6, learned from r²SCAN without spin), with D3(BJ) added. From 44 choices of reacting atoms it relaxed 221 poses with the bonds half made, tried to climb from 35 of them to saddles, and drove the bonds from 20 other starts, and found 44 paths, repeats included. The choices were of these sorts: Si goes to a terminal F of the same Hf atom; Si goes to a bridging F of the same Hf atom; Si goes to a bridging F that isn't bonded to that Hf atom. 7 of the lowest paths were then tried in DFT. The record gives one that runs downhill from the gas if there is one, and otherwise the lowest, preferring those without side reactions. Each saddle has a negative curvature in DFT, and was followed down on both sides. A lower path, or another reaction altogether, may exist. Any barrier between the gas and the path's start wasn't searched for in DFT. Where a path's products lie above its saddle, it was ranked mostly by their energy in the potential. The potential also searched for deeper bound states, from about 30 starts in which the ligand had already passed. By the potential, none was deep enough for its rise to the products to exceed the path's largest.", "zero_point_terms": "They are harmonic, from the vibrations of 15 atoms at and around the reacting bonds, with all the others held. None is given for a value whose free molecule isn't wholly among those atoms.", "warnings": "The optimiser's points go through the program's interface for dynamics, which can warn of a trajectory's energy whenever the search jumps to an unrelated structure. A real change of electronic state at a given structure shows against its single point, and is then listed as a doubt."}, "known_errors": ["This sort missed our check against the temperatures at which chlorosilanes begin to exchange Cl for F on fluoride powders, which tests only an order. Over 14 cases, the path's highest point over the free reagent in r²SCAN+rVV10 put 16 of 22 like pairs (73%) in the measured order, where the mark was 75% and chance gives 50%. No other reagent or sort of surface was tested. Si(CH₃)₄, which doesn't react, lay above SiCl₄ on 5 of the 5 fluorides that have both values, where the mark was 5 of 6. No single step's measured barrier was found.", "A search with twice the effort and another seed led DFT to a highest saddle or a product over 0.1 eV lower in 8 of 28 repeated cases (by up to 1.19 eV), and to another sort of outcome in 3. On bare oxides alone, it found a lower one in 4 of 7. A finer k-mesh changed 14 cases' energies by 0.003 eV on average (0.4% of their mean size), and by at most 0.01.", "Molecules and crystals passed our check of the changes between like cases, against measured or tabulated enthalpies, which include the vibrations that these energies lack. r²SCAN+rVV10's mean errors, with their shares of the enthalpies' mean size, were 0.17 eV (5%) for 19 sublimations of halides, 0.10 eV (9%) for 13 gaseous dimers and adducts, 0.31 eV (33%) for 9 gas reactions that each exchange two to four F for Cl (half of it from InF₃ alone) and 0.33 eV (35%) for 4 reactions that form gaseous acetylacetonates. In the first two groups its values mostly lie above the enthalpies. On r²SCAN+rVV10's structures the four shares were 4, 8, 50 and 52% in HSE06-D3(BJ); 11, 10, 39 and 46% in rev-vdW-DF2; 43, 42, 41 and 53% in RPBE; 4, 5, 35 and 24% in ωB97M-V.", "Energies are electronic ones, extrapolated to no smearing, with no zero-point, thermal or entropy terms and no spin–orbit coupling. They hold for this slab and coverage, and the slab's size wasn't varied for this case."], "doubts": ["This is one patch of 1.2 nm² of one glass, whose sites differ from each other and from other patches'."], "reacting_bonds": {"site_and_mechanism": "Si goes to a terminal F of the same Hf atom", "bonds_to_form": ["C111–Hf55", "Si98–F97"], "bonds_to_break": ["Si98–C111"], "bonds_free_to_break_or_stay": ["F97–Hf55"]}, "outcome": "One saddle was found on the path.", "values": [{"quantity": "barrier", "definition": "The energy of the saddle less that of the adsorbed complex. The path itself starts 0.14 eV above the latter, and no barrier between those two was calculated.", "eV": {"r²SCAN+rVV10": 1.95, "HSE06-D3(BJ)": 2.16, "rev-vdW-DF2": 1.96, "RPBE": 2.07, "ωB97M-V": 1.95}, "agreement": "The slab's 4 methods with dispersion span 0.21 eV, or 11% of r²SCAN+rVV10's value.", "zero_point_term_to_add_eV": {"r²SCAN+rVV10": -0.03}}, {"quantity": "saddle's energy from the gas", "definition": "The energy of the saddle less that of the reactants apart. It's negative where the saddle lies below the gas's level.", "eV": {"r²SCAN+rVV10": 1.28, "HSE06-D3(BJ)": 1.33, "rev-vdW-DF2": 1.44, "RPBE": 2.35, "ωB97M-V": 1.24}, "agreement": "The slab's 4 methods with dispersion agree on the sign, and span 0.20 eV, or 16% of r²SCAN+rVV10's value. RPBE, without dispersion, has the same sign as r²SCAN+rVV10."}, {"quantity": "reverse barrier", "definition": "The energy of the saddle less that of the path's end.", "eV": {"r²SCAN+rVV10": 1.07, "HSE06-D3(BJ)": 1.13, "rev-vdW-DF2": 1.01, "RPBE": 1.04, "ωB97M-V": 1.12}, "agreement": "The slab's 4 methods with dispersion span 0.12 eV, or 11% of r²SCAN+rVV10's value.", "zero_point_term_to_add_eV": {"r²SCAN+rVV10": 0.0}}, {"quantity": "largest rise", "definition": "Each method's own largest rise from one state to a later one, between the reactants and the products, among the states that it calculated. In r²SCAN+rVV10 it's from the adsorbed complex to the saddle.", "eV": {"r²SCAN+rVV10": 1.95, "HSE06-D3(BJ)": 2.16, "rev-vdW-DF2": 1.96, "RPBE": 2.35, "ωB97M-V": 1.95}, "agreement": "The slab's 4 methods with dispersion span 0.21 eV, or 11% of r²SCAN+rVV10's value.", "zero_point_term_to_add_eV": {"r²SCAN+rVV10": -0.03}}, {"quantity": "adsorption energy", "definition": "The energy of the adsorbed complex less that of the reactants apart. It's negative where the gas binds, before it reacts. Only places near the reacting sites were searched.", "eV": {"r²SCAN+rVV10": -0.67, "HSE06-D3(BJ)": -0.83, "rev-vdW-DF2": -0.52, "RPBE": 0.28, "ωB97M-V": -0.71}, "agreement": "The slab's 4 methods with dispersion agree on the sign, and span 0.31 eV, or 46% of r²SCAN+rVV10's value. RPBE, without dispersion, has the opposite sign to r²SCAN+rVV10."}, {"quantity": "reaction energy", "definition": "The energy of the products apart less that of the reactants apart. It's negative where the step releases energy. The surface after was relaxed from this path's end, and may not be in its lowest form.", "eV": {"r²SCAN+rVV10": 0.65, "HSE06-D3(BJ)": 0.64, "rev-vdW-DF2": 0.68, "RPBE": 0.76, "ωB97M-V": 0.63}, "agreement": "The slab's 4 methods with dispersion agree on the sign, and span 0.05 eV, or 8% of r²SCAN+rVV10's value. RPBE, without dispersion, has the same sign as r²SCAN+rVV10."}, {"quantity": "reaction energy before anything leaves", "definition": "The energy of the path's end less that of the reactants apart.", "eV": {"r²SCAN+rVV10": 0.22, "HSE06-D3(BJ)": 0.21, "rev-vdW-DF2": 0.43, "RPBE": 1.32, "ωB97M-V": 0.12}, "agreement": "The slab's 4 methods with dispersion agree on the sign, and span 0.31 eV, or 141% of r²SCAN+rVV10's value. RPBE, without dispersion, has the same sign as r²SCAN+rVV10."}, {"quantity": "desorption energy of what leaves", "definition": "The energy of the products apart less that of the path's end. It includes the surface's relaxation afterwards, and no barrier to it was searched for.", "eV": {"r²SCAN+rVV10": 0.43, "HSE06-D3(BJ)": 0.44, "rev-vdW-DF2": 0.26, "RPBE": -0.56, "ωB97M-V": 0.51}, "agreement": "The slab's 4 methods with dispersion agree on the sign, and span 0.25 eV, or 58% of r²SCAN+rVV10's value. RPBE, without dispersion, has the opposite sign to r²SCAN+rVV10."}, {"quantity": "reaction energy once the surface has settled", "definition": "The same equation's energy, with the surface after in the lowest form that a separate search found for the ligand on that atom. It was relaxed by DFT, at a cutoff of 570 eV throughout, and no path to it was calculated. This record's doubts don't cover that form. It counts from the lower form of the starting surface, and not from the path's own. Any moves count from a rebuilt surface, 0.21 eV below the prepared one in r²SCAN+rVV10, in which the Hf atom has 5 F and 1 O as neighbours. An O and an F beside that atom have traded sites.", "eV": {"r²SCAN+rVV10": 0.69, "rev-vdW-DF2": 0.73, "RPBE": 0.79, "HSE06-D3(BJ)": 0.69, "ωB97M-V": 0.66}, "agreement": "The slab's 4 methods with dispersion agree on the sign, and span 0.07 eV, or 10% of r²SCAN+rVV10's value. RPBE, without dispersion, has the same sign as r²SCAN+rVV10."}], "rate_constants": {"about": "log₁₀ of rates in s⁻¹ over one saddle at one site, by harmonic transition-state theory. Each takes its method's energies, and r²SCAN+rVV10's quantum vibrations of the atoms that the zero-point terms cover, with those under 50 cm⁻¹ raised to that. The spread is that of the methods with dispersion. It isn't the whole error, since tunnelling, other paths, anharmonic motion and the other atoms' entropy are left out. None is given where a barrier is too low for the theory, or from a molecule that the method binds by under 3kT. They haven't been checked against measurements, and aren't rates of growth or etching.", "tables": [{"of": "From the adsorbed complex over the saddle. The molecule can desorb instead, so this doesn't rank gases by how readily they react.", "rates": [{"celsius": 150, "log10_per_second": {"r²SCAN+rVV10": -11.3, "HSE06-D3(BJ)": -13.7, "rev-vdW-DF2": -11.4, "RPBE": null, "ωB97M-V": -11.2}, "spread_in_decades": 2.5}, {"celsius": 250, "log10_per_second": {"r²SCAN+rVV10": -6.9, "HSE06-D3(BJ)": -8.9, "rev-vdW-DF2": -7.0, "RPBE": null, "ωB97M-V": -6.9}, "spread_in_decades": 2.0}, {"celsius": 350, "log10_per_second": {"r²SCAN+rVV10": -3.9, "HSE06-D3(BJ)": -5.6, "rev-vdW-DF2": -4.0, "RPBE": null, "ωB97M-V": -3.9}, "spread_in_decades": 1.7}]}, {"of": "Backwards from the path's end over the saddle. The molecule can desorb instead, so this doesn't rank gases by how readily they react.", "rates": [{"celsius": 150, "log10_per_second": {"r²SCAN+rVV10": -0.6, "HSE06-D3(BJ)": -1.3, "rev-vdW-DF2": 0.1, "RPBE": null, "ωB97M-V": -1.2}, "spread_in_decades": 1.4}, {"celsius": 250, "log10_per_second": {"r²SCAN+rVV10": 1.9, "HSE06-D3(BJ)": 1.3, "rev-vdW-DF2": 2.4, "RPBE": null, "ωB97M-V": 1.4}, "spread_in_decades": 1.1}, {"celsius": 350, "log10_per_second": {"r²SCAN+rVV10": 3.5, "HSE06-D3(BJ)": 3.0, "rev-vdW-DF2": 3.9, "RPBE": null, "ωB97M-V": 3.1}, "spread_in_decades": 0.9}]}]}, "states": {"about": "All of these are r²SCAN+rVV10's, unless a key names another method. An atom's number is its place in the cell, and a bonded neighbour is any atom within about 1.3 times the sum of the covalent radii, which at a saddle can be a mere contact. Energies count from the surface before the step, with any arriving gas far away. An imaginary wavenumber is from DFT's curvature along a direction that the optimiser's model gave, so its size is a lower limit. Stiff vibrations are the harmonic ones above 1300 cm⁻¹, of the atoms around the reacting bonds alone. A slab's gap and edges are those of the whole thin slab at its k-points, surface states and underside included, so they aren't the material's own. Where a molecule has no bound empty level, its LUMO is a state of its box. The dipole is the whole cell's, and is positive where its positive end is on top.", "in_order": [{"state": "the surface before the step", "is": "a minimum", "lengths_Å": {"F97–Hf55": 1.89}, "bonded_neighbours_Å": {"Hf55": "F97 1.89, F72 2.06, F96 2.09, F70 2.15, F94 2.16, O81 1.96", "F97": "Hf55 1.89"}, "bader_charges_e": {"Hf55": 2.81, "F97": -0.69}, "gap_eV": {"r²SCAN+rVV10": 4.34, "HSE06-D3(BJ)": 5.45}, "band_edges_from_the_vacuum_eV": {"r²SCAN+rVV10": {"highest_filled": -7.09, "lowest_empty": -2.74}, "HSE06-D3(BJ)": {"highest_filled": -7.78, "lowest_empty": -2.34}}, "dipole_e_Å": -0.4}, {"state": "the arriving gas", "is": "a molecule of SiC₄H₁₂", "lengths_Å": {"Si98–C111": 1.87}, "stiff_vibrations_per_cm": [1454, 1455, 3019, 3096, 3097], "bonded_neighbours_Å": {"Si98": "C107 1.87, C111 1.87, C99 1.87, C103 1.87", "C111": "H112 1.09, H114 1.09, H113 1.09, Si98 1.87"}, "bader_charges_e": {"Si98": 2.94, "C111": -0.72}, "homo_lumo_gap_eV": {"r²SCAN+rVV10": 7.08, "HSE06-D3(BJ)": 7.36}}, {"state": "the adsorbed complex", "is": "a minimum off the path, the lowest that was found with the gas whole, which may lie at another site", "energy_eV": -0.67, "lengths_Å": {"Si98–C111": 1.87, "C107–Hf73": 2.94, "H109–Hf73": 2.6}, "stiff_vibrations_per_cm": [1454, 1456, 3023, 3099, 3100], "bonded_neighbours_Å": {"Hf73": "O59 1.95, O63 2.03, O76 2.11, O66 2.16, O67 2.51, F77 2.10", "Si98": "C99 1.87, C111 1.87, C103 1.87, C107 1.89", "C107": "H110 1.09, H108 1.09, H109 1.10, Si98 1.89", "H109": "C107 1.10", "C111": "H112 1.09, H113 1.09, H114 1.09, Si98 1.87"}, "bader_charges_e": {"Hf73": 2.7, "Si98": 2.94, "C107": -0.74, "H109": 0.0, "C111": -0.74, "sum over the atoms from the gas": 0.04}, "gap_eV": {"r²SCAN+rVV10": 4.34, "HSE06-D3(BJ)": 5.45}, "dipole_e_Å": -0.1}, {"state": "the path's start", "is": "a minimum", "energy_eV": -0.53, "lengths_Å": {"C111–Hf55": 3.97, "Si98–F97": 5.07, "Si98–C111": 1.88, "F97–Hf55": 1.9}}, {"state": "the saddle", "is": "a saddle", "energy_eV": 1.28, "lengths_Å": {"C111–Hf55": 2.35, "Si98–F97": 1.86, "Si98–C111": 2.37, "F97–Hf55": 2.07}, "angles_deg": {"Si98–C111–Hf55": 85, "F97–Hf55–C111": 74, "C111–Si98–F97": 77, "Hf55–F97–Si98": 108}, "imaginary_wavenumber_per_cm": 173, "stiff_vibrations_per_cm": [1444, 1466, 2932, 3016, 3160], "bonded_neighbours_Å": {"Hf55": "O81 1.97, F72 2.07, F97 2.07, F96 2.12, F70 2.15, F94 2.20, C111 2.35", "F97": "Si98 1.86, Hf55 2.07", "Si98": "F97 1.86, C107 1.87, C99 1.89, C103 1.89, C111 2.37", "C111": "H113 1.08, H112 1.10, H114 1.10, Hf55 2.35, Si98 2.37"}, "bader_charges_e": {"Hf55": 2.78, "F97": -0.84, "Si98": 2.93, "C111": -0.61}, "gap_eV": {"r²SCAN+rVV10": 4.08, "HSE06-D3(BJ)": 5.06}, "dipole_e_Å": 0.01}, {"state": "the path's end", "is": "a minimum", "energy_eV": 0.22, "lengths_Å": {"C111–Hf55": 2.24, "Si98–F97": 1.66, "Si98–C111": 3.72, "F97–Hf55": 2.3}, "stiff_vibrations_per_cm": [1423, 1441, 2975, 3042, 3100], "bonded_neighbours_Å": {"Hf55": "O81 2.04, F72 2.06, F96 2.08, F70 2.12, F94 2.21, F97 2.30, C111 2.24", "F97": "Si98 1.66, Hf55 2.30", "Si98": "F97 1.66, C99 1.85, C107 1.85, C103 1.85", "C111": "H113 1.09, H112 1.10, H114 1.10, Hf55 2.24"}, "bader_charges_e": {"Hf55": 2.73, "F97": -0.88, "Si98": 3.04, "C111": -0.47}, "gap_eV": {"r²SCAN+rVV10": 3.96, "HSE06-D3(BJ)": 4.98}, "dipole_e_Å": 0.28}, {"state": "the surface after the step", "is": "a minimum", "lengths_Å": {"C111–Hf55": 2.19}, "stiff_vibrations_per_cm": [1424, 1425, 2994, 3075, 3088], "bonded_neighbours_Å": {"Hf55": "O81 1.96, F72 2.06, F96 2.11, F70 2.14, F94 2.18, C111 2.19", "C111": "H112 1.09, H114 1.09, H113 1.10, Hf55 2.19"}, "bader_charges_e": {"Hf55": 2.65, "C111": -0.5}, "gap_eV": {"r²SCAN+rVV10": 4.3, "HSE06-D3(BJ)": 5.33}, "band_edges_from_the_vacuum_eV": {"r²SCAN+rVV10": {"highest_filled": -6.72, "lowest_empty": -2.42}, "HSE06-D3(BJ)": {"highest_filled": -7.34, "lowest_empty": -2.01}}, "dipole_e_Å": -0.19}, {"state": "the leaving gas", "is": "a molecule of SiC₃H₉F", "lengths_Å": {"Si98–F97": 1.61}, "bonded_neighbours_Å": {"F97": "Si98 1.61", "Si98": "F97 1.61, C99 1.86, C107 1.86, C103 1.86"}, "bader_charges_e": {"F97": -0.88, "Si98": 3.06}, "homo_lumo_gap_eV": {"r²SCAN+rVV10": 7.3, "HSE06-D3(BJ)": 7.62}}]}, "structures": {"about": "Positions in Å of the reacting groups and the atoms that hold them, with the vacuum along +z. The minima and saddles are r²SCAN+rVV10's. The slab is periodic in its plane, so two bonded atoms may be printed a cell apart.", "the path's start": "Hf55 4.63 5.53 16.79; F70 6.77 5.60 16.93; F72 5.22 3.56 16.76; O81 3.31 5.18 15.39; F94 3.15 7.07 17.06; F96 5.46 7.12 15.73; F97 4.22 5.30 18.63; Si98 4.39 10.23 19.80; C99 4.57 11.96 19.04; H100 5.53 12.08 18.54; H101 3.72 12.12 18.36; H102 4.49 12.75 19.78; C103 2.57 9.82 19.91; H104 2.03 10.57 20.50; H105 2.12 9.79 18.92; H106 2.41 8.85 20.39; C107 5.17 10.26 21.50; H108 6.23 10.55 21.44; H109 4.67 10.98 22.15; H110 5.12 9.28 21.97; C111 5.24 8.92 18.76; H112 4.86 8.92 17.74; H113 6.32 9.08 18.72; H114 5.05 7.94 19.20", "the saddle": "Hf55 4.61 5.50 16.91; F70 6.75 5.35 16.75; F72 5.12 3.49 16.99; O81 3.37 5.24 15.41; F94 3.17 7.15 17.05; F96 5.52 7.12 15.88; F97 3.15 4.86 18.23; Si98 2.93 6.16 19.55; C99 3.11 8.00 19.98; H100 3.95 8.22 20.64; H101 3.22 8.60 19.08; H102 2.19 8.32 20.48; C103 1.09 6.14 19.14; H104 0.54 6.42 20.05; H105 0.83 6.89 18.39; H106 0.72 5.17 18.80; C107 3.19 5.06 21.03; H108 4.22 5.00 21.38; H109 2.59 5.44 21.86; H110 2.85 4.05 20.81; C111 5.24 6.32 19.03; H112 5.74 7.17 18.55; H113 5.22 6.58 20.08; H114 5.94 5.46 19.00", "the path's end": "Hf55 4.65 5.51 16.91; F70 6.77 5.40 16.81; F72 5.11 3.50 17.02; O81 3.29 5.20 15.41; F94 3.13 7.10 17.06; F96 5.48 7.07 15.81; F97 2.89 4.69 18.14; Si98 1.68 4.69 19.28; C99 0.87 6.35 19.19; H100 1.60 7.16 19.25; H101 0.31 6.46 18.26; H102 0.17 6.46 20.02; C103 0.53 3.31 18.82; H104 -0.23 3.19 19.59; H105 0.01 3.54 17.88; H106 1.06 2.36 18.70; C107 2.55 4.36 20.88; H108 3.23 5.17 21.15; H109 1.82 4.25 21.69; H110 3.12 3.43 20.83; C111 5.03 6.27 18.98; H112 5.81 7.05 18.92; H113 4.18 6.70 19.50; H114 5.45 5.47 19.60"}, "run_times": ["search for a molecule's low forms with the learned potential OrbMol-v2, 2 runs (14 to 17 atoms): 22 to 34 s each on 8 vCPUs (AMD EPYC).", "search for the step's paths with the learned potential PET-MAD and D3(BJ) (114 atoms): 6,018 s on 16 vCPUs (AMD EPYC).", "r²SCAN+rVV10 relaxation, with the learned potential PET-MAD choosing the steps, 12 runs (97 to 114 atoms): 52 to 186 s each on 16 vCPUs (AMD EPYC, AMD EPYC 9755, Intel Xeon).", "r²SCAN+rVV10 single point, with a search for lower electronic states, 15 runs (97 to 114 atoms): 106 to 299 s each on 16 vCPUs (AMD EPYC, AMD EPYC 9755, Intel Xeon).", "r²SCAN+rVV10 relaxation of a molecule in the DFT code, with the learned potential PET-MAD choosing the steps, 3 runs (14 to 17 atoms): 24 to 48 s each on 8 vCPUs (AMD EPYC, Intel Xeon).", "r²SCAN+rVV10 single point of a molecule in the DFT code, with a search for lower electronic states, 5 runs (14 to 17 atoms): 28 to 65 s each on 8 vCPUs (AMD EPYC, Intel Xeon).", "r²SCAN+rVV10 search for saddles and their ends in the DFT code, with the learned potential PET-MAD choosing the steps (114 atoms): 1,908 s on 16 vCPUs (AMD EPYC).", "rev-vdW-DF2 single point of a molecule in the DFT code, with a search for lower electronic states, 4 runs (14 to 17 atoms): 20 to 41 s each on 8 vCPUs (AMD EPYC).", "RPBE single point of a molecule in the DFT code, with a search for lower electronic states, 4 runs (14 to 17 atoms): 11 to 24 s each on 8 vCPUs (AMD EPYC).", "HSE06-D3(BJ) single point of a molecule in the DFT code, with a search for lower electronic states, 3 runs (14 to 17 atoms): 28 to 38 s each on 8 vCPUs (AMD EPYC).", "ωB97M-V single point of a molecule in the DFT code, with a search for lower electronic states, 2 runs (14 to 17 atoms): 74 to 81 s each on 8 vCPUs (AMD EPYC).", "rev-vdW-DF2 single point, with a search for lower electronic states, 3 runs (97 to 100 atoms): 85 to 178 s each on 16 vCPUs (AMD EPYC, AMD EPYC 9755).", "RPBE single point, with a search for lower electronic states, 3 runs (97 to 100 atoms): 62 to 106 s each on 16 vCPUs (AMD EPYC, AMD EPYC 9755).", "HSE06-D3(BJ) single point, with a search for lower electronic states, 3 runs (97 to 100 atoms): 20 to 21 s each on one H100.", "ωB97M-V single point, with a search for lower electronic states, 3 runs (97 to 100 atoms): 49 to 63 s each on one H100.", "rev-vdW-DF2 single points on 4 structures in the DFT code, with a search for lower electronic states (114 atoms): 295 s on 16 vCPUs (Intel Xeon).", "RPBE single points on 4 structures in the DFT code, with a search for lower electronic states (114 atoms): 770 s on 16 vCPUs (Intel Xeon).", "HSE06-D3(BJ) single points on 4 structures in the DFT code, with a search for lower electronic states (114 atoms): 76 s on one H200.", "ωB97M-V single points on 4 structures in the DFT code, with a search for lower electronic states (114 atoms): 173 s on one H200.", "r²SCAN+rVV10 force constants by finite differences in the DFT code, 5 runs (97 to 114 atoms): 639 to 1,093 s each on 16 vCPUs (AMD EPYC).", "r²SCAN+rVV10 force constants by finite differences in the DFT code, 2 runs (14 to 17 atoms): 207 to 254 s each on 8 vCPUs (AMD EPYC, Intel Xeon).", "search for bound states with the learned potential PET-MAD and D3(BJ) (114 atoms): 384 s on 16 vCPUs (AMD EPYC).", "search for low forms with the learned potential PET-MAD and D3(BJ), 2 runs (92 to 100 atoms): 1,803 to 3,118 s each on 16 vCPUs (AMD EPYC).", "search for low forms with the learned potential PET-MAD and D3(BJ), 2 runs (92 to 97 atoms): 1,340 to 1,864 s each on 32 vCPUs (AMD EPYC, Intel Xeon).", "r²SCAN+rVV10 relaxation of a molecule in the DFT code, with the learned potential OrbMol-v2 choosing the steps, 2 runs (14 to 17 atoms): 19 to 21 s each on 16 vCPUs (AMD EPYC).", "HSE06-D3(BJ) single point of a molecule in the DFT code, with a search for lower electronic states (17 atoms): 10 s on one H200.", "ωB97M-V single point of a molecule in the DFT code, with a search for lower electronic states, 2 runs (14 to 17 atoms): 18 s each on one H200.", "a run of the DFT code that needed more memory (14 atoms): 55 s on 8 vCPUs (AMD EPYC)."]}